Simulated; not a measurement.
{"formula": "Fr2CrCl5·4H2O", "space_group": "C2/c", "property": "magnetic ground state among collinear orders", "method": {"name": "r²SCAN+U (U = 1 eV on Cr)", "program": "dft", "known_error": "On oxides and halides with a U in our tests, it told rightly whether a magnet has a net moment or is an antiferromagnet in 158 of 184, missed measured ordered moments by 0.3 μB on average, and gave an order to 10 of 11 that really have none."}, "notes": ["The moments are spins alone, and a site's is that within a sphere whose radius is about 0.4 of its atom's shortest bond.", "The values with spin–orbit coupling rest on a further run, with no atom moved and the spins started along c. All the others leave it out.", "Nearly all the compounds of Fr from which the hull is built are copies of like elements' compounds, so a missing competing phase is likelier than usual.", "In our tests on five chlorides and bromides, the gap in r²SCAN with a U was up to 1.5 eV too narrow."], "caution": "Some of these results are doubtful; see the notes after them.", "values": {"magnetic_order": "ferromagnetic", "kind_of_order_is_decided_in_this_method": false, "net_moment_μB_per_formula_unit": 3.0, "magnetisation_T": 0.093, "site_moments_μB": {"Cr": 2.47}, "with_spin_orbit": {"sizes_of_spin_moments_μB": {"Cr": 2.47}, "net_spin_moment_μB_per_formula_unit": 3.0}, "without_it_on_the_same_k_points": {"sizes_of_spin_moments_μB": {"Cr": 2.47}, "net_spin_moment_μB_per_formula_unit": 3.0}}, "structure": {"cell": {"a": 19.779, "b": 6.116, "c": 14.239, "beta": 119.14}, "sites": [["Fr", "8f", 0.2021, 0.5111, 0.3289], ["Cr", "4a", 0, 0, 0], ["O", "8f", 0.0296, 0.2866, 0.9634], ["O", "8f", 0.0619, 0.1544, 0.4422], ["H", "8f", 0.0327, 0.235, 0.3746], ["H", "8f", 0.0132, 0.3226, 0.8882], ["H", "8f", 0.1026, 0.2569, 0.4915], ["H", "8f", 0.0834, 0.3403, 0.0059], ["Cl", "4e", 0, 0.4892, 0.25], ["Cl", "8f", 0.1076, 0.0106, 0.1693], ["Cl", "8f", 0.1869, 0.5093, 0.0683]], "relaxed_in": "r²SCAN+U (U = 1 eV on Cr)", "starting_structure": "a guess, made by putting other elements into another crystal's structure, with its cell estimated from like compounds, by learned potentials and a fit to DFT's volumes"}, "ground_state": {"method": "r²SCAN+U", "program": "dft", "energy_above_hull_meV_per_atom": 0}, "notes_on_the_results": {"notes": ["The lowest orders that were compared lie within 1 meV per magnetic atom of each other, so in this method the crystal would order only below about 10 K, if at all, unless other pairs of spins couple more strongly.", "The crystal's relaxation moved far from the starting structure.", "The magnetic order is undecided, since the lowest states are too close to rank with confidence. One of them has opposed spins and no net moment, and the values are for another.", "This is the lowest state found from nine collinear starts. The gap depends on the order: in r²SCAN+U and on the same k-points, another state, with opposed spins and no net moment, has a gap that is 0.10 eV wider."]}}